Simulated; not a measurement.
{"material": "amorphous SiO₂/largely crystalline HfO₂ with an oxide layer of 50% B and 50% Mg", "family": "dipole layers between amorphous silica and largely crystalline hafnia", "design": {"dopant": "Mg", "codopant": "B", "share": 50}, "added_cations_1e14_per_cm2": {"B": 3.63, "Mg": 3.63}, "method": "Learned potentials made this structure. NEP89 quenched the two films, and PET-MAD relaxed them, and then, with every mass set to 25 u, melted the middle of the stack at 5000 K, held it at 3200 K for 4.5 ps, cooled it to 1400 K in 9 ps and then to 100 K, and relaxed it. r²SCAN at 500 eV (PAW, Γ point, dipole correction) then relaxed it for up to 12 steps, towards 0.12 eV/Å. Atoms tagged 0 stayed where the potentials put them, and those tagged 2 moved as one body. The undoped stacks' and crystalline oxides' values were calculated beforehand in the DFT code, with the same PAW files. A threshold shift is the vacuum step of a blank, which is the same stack with a layer of HfO₂, less this stack's.", "check_against_measurements": "This method missed its check: for six elements, differences between mean shifts were 0.32 V off, where 0.25 was allowed and predicting no change gives 0.44. That supports a large change's direction, and not its size. The other quantities are unchecked.", "limits": "There is no silicon channel, gate metal or fixed charge, and the layer was put at the interface by hand. The potentials have no explicit long-range electrostatics. PET-MAD's energies favour large dipoles more than r²SCAN's do, so it probably exaggerates differences between layers. The slab's free faces can set its gap. The melt's height is fixed by an assumed volume for each oxide, which the added thickness mostly repeats.", "note": "This is one small glass. Its step scatters from glass to glass by 0.6 to 1.2 V, depending on the layer, so only the mean of many is a prediction. A state's shares are as the DFT code divides it among the atoms, and another division would give other shares.", "zero_of_the_shifts": "The blank only adds HfO₂ to HfO₂, which should shift nothing, yet its vacuum step lies 0.26 ± 0.05 V from that of the stack with no layer, for an unknown cause. So the zero of these shifts is unsure by about that much, and those from the blank were mostly more negative than the measured ones. This layer's mean shift is negative from the blank and positive from the stack with no layer, so the calculation doesn't show which way it moves a threshold.", "threshold_shift_of_all_cells_V": {"mean": -0.23, "standard_error": 0.079, "cells": 127, "mean_from_the_stack_with_no_layer": 0.039}, "r2SCAN": {"vacuum_step_hafnia_less_silica_eV": -1.567, "slab_gap_eV": 3.446, "highest_filled_state_shares": {"Si": 0.0, "O": 0.93, "Hf": 0.0, "Mg": 0.04, "B": 0.03}, "lowest_empty_state_shares": {"Si": 0.0, "O": 0.39, "Hf": 0.61, "Mg": 0.0, "B": 0.0}, "threshold_shift_V": -0.216, "largest_force_left_eV_per_angstrom": 0.085, "dopants": {"B": {"effective_coordination_number": 2.95, "oxygen_bond_angstrom": 1.374, "share_of_its_oxygens_on_Si": 0.36, "share_of_its_oxygens_on_Hf": 0.27}, "Mg": {"effective_coordination_number": 4.19, "oxygen_bond_angstrom": 1.996, "share_of_its_oxygens_on_Si": 0.15, "share_of_its_oxygens_on_Hf": 0.62}}, "Si_O_Si_bridges": 44, "oxygens_on_one_Si": 8, "O_O_bonds": 0}, "structure_from_the_learned_potentials": {"cell_angstrom": [10.5, 10.5, 29.0], "elements": "Si Si Si O O Si O Si O O O O O Si O Si O Si O O O Si O O Si O O O O O Si Si Si O Si Si O Si O O O O Si O Si O O O O O Si Si O O O Si Si O O O Si O O Si O O O O O O O O O O Hf O Hf Hf Hf O O Hf O O O O O O Hf Hf O Hf Hf O O Hf Hf O O Hf Hf Hf O O O Hf O Hf O Hf Hf O O O O O Hf O O Hf O O O O O O O O O O Hf O O O O O Hf O O Hf O O O Hf Mg Mg O O O B B O O O Mg B O B Mg O O O", "tags": "011111111000010101011101111100100011001111100111110000000001000010010111211122221121122112212122121221212111221211121122111121211211222121222221111111111111111111", "positions_angstrom": [[6.223, 4.49, 6.854], [6.083, 4.282, 9.937], [8.356, 2.615, 11.003], [2.537, 2.121, 14.467], [7.542, 5.428, 15.891], [1.239, 5.469, 11.189], [1.116, 4.597, 9.834], [0.984, 5.441, 14.19], [0.556, 5.11, 12.637], [4.187, 0.811, 6.203], [7.568, 8.087, 6.305], [6.368, 3.982, 8.381], [7.666, 4.291, 6.106], [4.05, 5.775, 13.803], [9.73, 7.758, 7.786], [5.562, 0.284, 11.956], [4.166, 2.169, 8.397], [7.452, 2.051, 13.812], [9.373, 4.705, 8.04], [8.19, 1.406, 15.147], [4.587, 9.705, 12.644], [3.996, 8.326, 12.028], [4.89, 8.663, 6.658], [10.11, 8.934, 11.348], [6.313, 4.488, 15.478], [6.554, 5.771, 10.276], [5.116, 7.798, 10.978], [8.529, 2.277, 12.595], [3.679, 10.112, 8.496], [10.27, 10.38, 7.513], [7.432, 0.07, 9.653], [9.988, 9.17, 8.527], [6.169, 7.696, 7.114], [6.127, 0.39, 8.678], [6.54, 7.37, 10.297], [3.726, 4.092, 11.678], [9.416, 6.224, 5.756], [9.2, 7.764, 6.251], [9.51, 3.52, 10.363], [2.815, 5.442, 11.492], [3.942, 7.301, 13.298], [7.933, 7.759, 11.086], [1.035, 8.452, 10.688], [8.571, 9.499, 9.204], [10.389, 3.931, 9.052], [5.184, 5.741, 15.02], [8.323, 1.363, 9.991], [6.911, 3.31, 10.914], [0.733, 6.877, 10.661], [6.782, 10.116, 11.09], [9.216, 4.729, 6.41], [3.746, 9.859, 6.876], [6.428, 7.874, 8.737], [5.076, 3.48, 6.248], [2.205, 9.547, 6.336], [0.645, 10.102, 6.18], [0.906, 2.618, 6.511], [0.977, 9.071, 9.147], [0.717, 1.18, 5.708], [4.546, 3.98, 10.306], [3.995, 2.358, 6.777], [5.842, 6.102, 6.815], [2.51, 2.918, 6.385], [4.596, 0.791, 9.159], [4.647, 0.984, 10.77], [0.59, 2.769, 8.131], [10.373, 3.712, 5.834], [2.512, 8.594, 11.377], [10.183, 8.895, 5.485], [6.781, 8.215, 14.417], [6.233, 1.165, 13.152], [4.714, 4.662, 12.848], [9.729, 4.648, 21.693], [4.533, 8.867, 16.47], [5.891, 7.563, 16.064], [10.139, 6.348, 17.536], [0.98, 0.513, 21.986], [6.229, 8.421, 23.083], [2.725, 3.175, 23.085], [6.229, 9.895, 21.694], [4.322, 0.745, 19.876], [9.621, 2.312, 19.274], [6.229, 1.923, 21.5], [0.851, 0.902, 19.611], [2.378, 8.954, 18.597], [4.477, 1.878, 23.458], [0.979, 1.883, 23.458], [4.557, 3.194, 19.296], [6.231, 1.973, 19.41], [9.729, 3.177, 23.085], [2.73, 9.898, 21.699], [9.547, 7.305, 19.405], [6.226, 3.173, 23.085], [0.98, 3.463, 19.785], [0.979, 7.131, 23.459], [9.732, 8.426, 23.087], [4.198, 9.984, 18.096], [2.729, 1.925, 21.5], [8.087, 0.721, 19.845], [4.479, 0.511, 21.985], [4.477, 5.76, 21.978], [8.004, 9.923, 18.246], [6.232, 7.171, 21.496], [4.537, 5.9, 19.869], [7.975, 1.878, 23.456], [10.444, 8.053, 16.154], [7.035, 8.258, 17.558], [2.634, 2.098, 19.328], [7.98, 7.128, 23.452], [0.978, 5.764, 21.982], [6.341, 7.201, 19.333], [0.975, 4.325, 23.512], [7.782, 3.147, 19.24], [0.954, 6.329, 19.832], [2.484, 3.544, 17.626], [4.477, 4.319, 23.506], [1.02, 4.836, 18.331], [0.381, 4.423, 15.291], [9.735, 1.927, 21.501], [2.73, 8.424, 23.085], [8.798, 8.834, 15.465], [5.594, 6.243, 17.665], [10.031, 3.602, 17.716], [7.958, 8.571, 19.79], [7.977, 4.321, 23.507], [8.041, 6.022, 19.762], [9.731, 9.898, 21.698], [9.925, 8.928, 18.124], [9.097, 1.035, 17.398], [6.228, 4.645, 21.693], [2.969, 7.326, 19.442], [1.164, 9.52, 16.007], [4.48, 7.126, 23.452], [2.728, 7.175, 21.498], [9.74, 7.177, 21.499], [2.886, 2.828, 12.15], [7.978, 5.76, 21.981], [4.734, 8.47, 19.409], [2.726, 4.647, 21.696], [7.979, 0.509, 21.985], [4.481, 9.568, 23.51], [7.978, 9.57, 23.511], [0.981, 9.573, 23.515], [4.332, 4.691, 17.999], [1.513, 2.889, 15.858], [9.275, 4.842, 16.392], [0.46, 6.902, 14.635], [6.166, 0.433, 18.036], [1.746, 0.782, 12.731], [2.387, 1.893, 13.105], [8.884, 8.459, 11.818], [5.478, 3.744, 16.645], [2.724, 6.034, 17.908], [0.062, 1.533, 15.605], [1.074, 10.249, 17.915], [8.063, 8.591, 14.308], [2.791, 0.9, 17.719], [9.303, 1.345, 16.011], [1.351, 0.368, 14.574], [8.723, 8.764, 13.135], [2.615, 5.334, 14.396], [6.792, 3.439, 14.343]]}, "structure_after_r2SCAN": {"cell_angstrom": [10.5, 10.5, 29.0], "elements": "Si Si Si O O Si O Si O O O O O Si O Si O Si O O O Si O O Si O O O O O Si Si Si O Si Si O Si O O O O Si O Si O O O O O Si Si O O O Si Si O O O Si O O Si O O O O O O O O O O Hf O Hf Hf Hf O O Hf O O O O O O Hf Hf O Hf Hf O O Hf Hf O O Hf Hf Hf O O O Hf O Hf O Hf Hf O O O O O Hf O O Hf O O O O O O O O O O Hf O O O O O Hf O O Hf O O O Hf Mg Mg O O O B B O O O Mg B O B Mg O O O", "tags": "011111111000010101011101111100100011001111100111110000000001000010010111211122221121122112212122121221212111221211121122111121211211222121222221111111111111111111", "positions_angstrom": [[6.223, 4.49, 6.854], [6.068, 4.32, 9.915], [8.339, 2.632, 10.926], [2.29, 2.114, 13.937], [7.288, 5.598, 15.602], [1.164, 5.517, 11.106], [1.109, 4.703, 9.725], [0.768, 5.495, 14.011], [0.427, 5.042, 12.479], [4.187, 0.811, 6.203], [7.568, 8.087, 6.305], [6.368, 3.982, 8.381], [7.666, 4.291, 6.106], [3.824, 5.681, 13.544], [9.73, 7.758, 7.786], [5.533, 0.296, 11.917], [4.166, 2.169, 8.397], [7.343, 2.136, 13.665], [9.373, 4.705, 8.04], [8.018, 1.509, 15.009], [4.559, 9.714, 12.605], [3.984, 8.352, 11.952], [4.89, 8.663, 6.658], [10.086, 9.006, 11.347], [6.136, 4.546, 15.254], [6.548, 5.791, 10.319], [5.104, 7.86, 10.9], [8.485, 2.261, 12.505], [3.679, 10.112, 8.496], [10.27, 10.38, 7.513], [7.444, 0.094, 9.625], [9.988, 9.17, 8.527], [6.169, 7.696, 7.114], [6.127, 0.39, 8.678], [6.546, 7.393, 10.291], [3.551, 4.036, 11.449], [9.416, 6.224, 5.756], [9.2, 7.764, 6.251], [9.527, 3.546, 10.37], [2.748, 5.487, 11.446], [3.942, 7.253, 13.158], [7.916, 7.805, 11.109], [1.01, 8.522, 10.695], [8.571, 9.499, 9.204], [10.389, 3.931, 9.052], [4.94, 5.66, 14.764], [8.328, 1.408, 9.887], [6.878, 3.313, 10.868], [0.675, 6.953, 10.694], [6.798, 10.184, 11.082], [9.216, 4.729, 6.41], [3.746, 9.859, 6.876], [6.428, 7.874, 8.737], [5.076, 3.48, 6.248], [2.205, 9.547, 6.336], [0.645, 10.102, 6.18], [0.906, 2.618, 6.511], [0.977, 9.071, 9.147], [0.717, 1.18, 5.708], [4.499, 4.077, 10.171], [3.995, 2.358, 6.777], [5.842, 6.102, 6.815], [2.51, 2.918, 6.385], [4.596, 0.791, 9.159], [4.613, 1.002, 10.759], [0.59, 2.769, 8.131], [10.373, 3.712, 5.834], [2.494, 8.632, 11.36], [10.183, 8.895, 5.485], [6.602, 8.329, 14.116], [6.118, 1.231, 13.094], [4.435, 4.401, 12.765], [9.402, 4.7, 21.204], [4.144, 8.937, 15.973], [5.487, 7.62, 15.606], [9.831, 6.429, 17.093], [0.653, 0.565, 21.497], [5.902, 8.473, 22.594], [2.398, 3.226, 22.596], [5.902, 9.947, 21.205], [4.01, 0.787, 19.38], [9.307, 2.358, 18.859], [5.901, 1.974, 21.012], [0.583, 0.939, 19.224], [2.046, 9.033, 18.121], [4.15, 1.93, 22.969], [0.651, 1.935, 22.97], [4.232, 3.256, 18.904], [5.923, 2.034, 18.902], [9.401, 3.228, 22.597], [2.403, 9.95, 21.211], [9.224, 7.331, 18.943], [5.898, 3.225, 22.596], [0.718, 3.517, 19.287], [0.651, 7.183, 22.97], [9.404, 8.477, 22.598], [3.872, 10.053, 17.607], [2.402, 1.977, 21.011], [7.747, 0.752, 19.35], [4.151, 0.563, 21.496], [4.149, 5.811, 21.49], [7.696, 9.953, 17.717], [5.904, 7.223, 21.007], [4.193, 5.957, 19.392], [7.647, 1.93, 22.968], [10.125, 8.171, 15.798], [6.62, 8.334, 17.088], [2.337, 2.156, 18.873], [7.652, 7.18, 22.963], [0.65, 5.816, 21.494], [6.011, 7.286, 18.852], [0.647, 4.377, 23.023], [7.473, 3.194, 18.852], [0.634, 6.346, 19.347], [2.244, 3.6, 17.171], [4.15, 4.371, 23.018], [0.716, 4.874, 17.814], [0.244, 4.482, 15.154], [9.407, 1.979, 21.013], [2.402, 8.475, 22.596], [8.438, 9.156, 15.386], [5.242, 6.324, 17.215], [9.625, 3.692, 17.353], [7.629, 8.626, 19.266], [7.65, 4.372, 23.019], [7.696, 6.081, 19.287], [9.404, 9.95, 21.21], [9.669, 8.965, 17.742], [9.056, 1.037, 17.098], [5.9, 4.697, 21.204], [2.623, 7.398, 18.949], [0.872, 9.57, 15.559], [4.153, 7.178, 22.963], [2.4, 7.226, 21.01], [9.412, 7.229, 21.01], [2.58, 2.793, 11.618], [7.65, 5.812, 21.492], [4.385, 8.526, 18.915], [2.398, 4.699, 21.208], [7.651, 0.561, 21.497], [4.153, 9.62, 23.021], [7.65, 9.622, 23.022], [0.654, 9.625, 23.026], [4.032, 4.755, 17.603], [1.439, 2.868, 15.449], [8.987, 4.927, 16.009], [0.114, 6.93, 14.317], [5.866, 0.497, 17.52], [1.429, 0.758, 12.24], [2.095, 1.863, 12.587], [8.848, 8.569, 11.8], [5.37, 3.733, 16.425], [2.414, 6.102, 17.422], [-0.082, 1.61, 15.249], [0.735, 10.36, 17.492], [7.834, 8.827, 14.166], [2.459, 0.983, 17.226], [9.194, 1.418, 15.739], [1.058, 0.405, 14.113], [8.662, 8.993, 13.093], [2.39, 5.443, 14.228], [6.73, 3.56, 14.113]]}, "run_times": ["melt and quench of 2 cells with the learned potential PET-MAD, 64 runs (162 atoms): 2,674 to 4,575 s each on 4 vCPUs (AMD EPYC, Intel Xeon).", "r²SCAN relaxation, 128 runs (162 atoms): 99 to 1,332 s each on 16 vCPUs (AMD EPYC, Intel Xeon).", "HSE06 single point, 4 runs (162 atoms): 365 to 832 s each on 16 vCPUs (AMD EPYC, Intel Xeon)."]}